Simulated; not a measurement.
{"material": "amorphous Si₃N₄", "defect": "Ti in place of Si", "method": "These results are calculated by density functional theory, in the hybrid HSE06 unless a key names another functional. The film is modelled by 6 periodic cells, with no surface, which were chosen from 32 for a low energy, a wide gap and few dangling bonds. First learned NEP potentials quenched them from the melt at about 20 K/ps and a chosen density, with springs against gas molecules, and the learned PET-MAD-S 1.6 annealed those. r²SCAN then aged each by keeping whichever of over 100 local disturbances lowered it, and r²SCAN+rVV10 relaxed it to zero stress. Plain r²SCAN then relaxed its atoms once more. Each site is a random Si atom of a cell. The film only relaxes about the defect, and isn't melted or annealed with it, so an impurity that was there during growth may be bonded otherwise. Our plane-wave PAW DFT code relaxed each charge at fixed volume and spin, first in r²SCAN (500 eV) from distorted starts and from the neighbouring charges' structures, and then in HSE06 (450 eV) from the best of those, at Γ. Spin–orbit coupling and zero-point motion are left out. Charged cells have Kumagai and Oba's correction, and vertical levels that of Gake et al., both in our own code, with the film's dielectric constants from perturbation theory in r²SCAN, at Γ in one to three of its cells.", "known_error": "In our tests, mostly on vacancies, H and main-group guests in oxides and nitrides, a site's thermodynamic level in HSE06 moved by 0.05 eV in VASP at the same structures (root mean square), by 0.2 in a cell four times as large, and by 0.2 with 60% more starts, which moved a mean of six sites by 0.1. Most hardly moved, and a few by 1 eV or more. Those starts moved HSE06's vertical levels by 0.4 eV, and formation energies in both HSE06 and r²SCAN by 0.2, apart from two sites in Si₃N₄. Where we compared them, HSE06's gaps of such cells lay from about 1.5 eV under measured ones (SiO₂ and AlN) to about 1 over (Nb₂O₅), so whether a level near an edge is in a real film's gap isn't settled.", "check_against_measurements": "We found no measured level of an identified defect in an amorphous nitride. In HSE06, eleven vertical levels in amorphous oxides were 0.9 eV from measured absorption, photoemission and detrapping energies (root mean square), which misses our bar of 0.6, though an absorption also has the attraction that these leave out. The error in a change was 1.2 eV, against 2.1 for predicting none. HSE06's thermodynamic levels in two silicate glasses failed against redox potentials in melts: under 80% of pairs were in order, and changes were worse than predicting none. A melt compensates each charge and these cells don't, and the errors follow the defect's charge, by about 1 eV for each unit.", "warnings": [], "definitions": "A level is the Fermi level at which two relaxed charges are equal in energy, whatever barrier lies between them. A vertical level keeps the atoms of its first charge, and has no attraction between electron and hole. Each method's edges are its own highest filled and lowest empty levels of the same cell with nothing added. They can be tail states, and they and the film's own traps can lie on the miscoordinated atoms that a fast quench leaves. U is the level at which a charge gains an electron less that at which it loses one. It is given only at sites where every carrier is on or beside the defect, and the spin on the Ti changes in both steps with no bond between anions made or broken, so its mean needn't be the difference of the mean levels. A carrier counts as spread if under about half of it lies in a sphere of 15 atoms' volume. So small a cell can't hold a shallow, hydrogen-like state. A state with no unpaired electron is spin-restricted. Each method has its own state of each charge, which is the lowest that it found, except that one with a spread carrier has to be 0.7 eV lower to count, and one with a carrier trapped elsewhere 0.5 eV. Charges that weren't tried can be lower, as the film itself can trap further carriers. A bond is any contact within 0.45 Å of the covalent radii's sum that no third atom bridges at over 80°. Formation energies have the Fermi level at the method's own valence edge, and exchange atoms with ω-Ti and Si. They leave out what the glass itself gained, where undoing the defect shows a gain. If the Ti held all the change, its formal valence would be the charge plus 4.", "charges_tried": ["+1", "0", "−1", "−2"], "sites": 6, "levels": [{"charges": "+1/0", "above_valence_edge_in_hse06_ev": {"mean": 0.15, "standard_deviation": 0.17, "sites": 6}, "below_conduction_edge_in_hse06_ev": {"mean": 4.06, "standard_deviation": 0.29, "sites": 6}, "above_valence_edge_by_site_in_hse06_ev": [0.34, -0.07, 0.06, 0.33, 0.05, 0.21], "above_valence_edge_where_all_carriers_are_on_or_beside_the_defect_in_hse06_ev": {"mean": 0.01, "standard_deviation": 0.07, "sites": 3}, "above_valence_edge_in_r2scan_ev": {"mean": -0.22, "standard_deviation": 0.13, "sites": 6}, "notes_on_hse06": ["At 3 of the 6 sites a carrier lies mainly on the film's atoms beyond the defect's first neighbours at charge +1, in a trap that the film has anyway or that the defect made.", "At 3 of the 6 sites the spin changes on the atoms beside the Ti, and hardly on the Ti itself.", "At 1 of the 6 sites it lies below the valence edge, so charge +1 is at best metastable."]}, {"charges": "0/−1", "above_valence_edge_in_hse06_ev": {"mean": 2.88, "standard_deviation": 0.33, "sites": 6}, "below_conduction_edge_in_hse06_ev": {"mean": 1.33, "standard_deviation": 0.41, "sites": 6}, "above_valence_edge_by_site_in_hse06_ev": [2.61, 2.86, 3.5, 2.63, 2.99, 2.7], "above_valence_edge_in_r2scan_ev": {"mean": 2.47, "standard_deviation": 0.27, "sites": 6}}, {"charges": "−1/−2", "above_valence_edge_in_hse06_ev": {"mean": 3.18, "standard_deviation": 0.38, "sites": 6}, "below_conduction_edge_in_hse06_ev": {"mean": 1.03, "standard_deviation": 0.3, "sites": 6}, "above_valence_edge_by_site_in_hse06_ev": [3.32, 3.76, 3.04, 2.6, 3.27, 3.05], "above_valence_edge_where_all_carriers_are_on_or_beside_the_defect_in_hse06_ev": {"mean": 3.27, "sites": 1}, "above_valence_edge_in_r2scan_ev": {"mean": 2.47, "standard_deviation": 0.59, "sites": 6}, "notes_on_hse06": ["At 5 of the 6 sites a carrier lies mainly on the film's atoms beyond the defect's first neighbours at charge −2, in a trap that the film has anyway or that the defect made."]}, {"charges": "0/−2", "above_valence_edge_in_hse06_ev": {"mean": 3.03, "standard_deviation": 0.26, "sites": 6}, "below_conduction_edge_in_hse06_ev": {"mean": 1.18, "standard_deviation": 0.26, "sites": 6}, "above_valence_edge_by_site_in_hse06_ev": [2.97, 3.31, 3.27, 2.62, 3.13, 2.88], "above_valence_edge_where_all_carriers_are_on_or_beside_the_defect_in_hse06_ev": {"mean": 3.13, "sites": 1}, "above_valence_edge_in_r2scan_ev": {"mean": 2.47, "standard_deviation": 0.36, "sites": 6}, "notes_on_hse06": ["At 5 of the 6 sites a carrier lies mainly on the film's atoms beyond the defect's first neighbours at charge −2, in a trap that the film has anyway or that the defect made."]}], "vertical_levels": [{"from_charge": "+1", "to_charge": "0", "above_valence_edge_in_hse06_ev": {"mean": 0.97, "standard_deviation": 0.05, "sites": 3}, "below_conduction_edge_in_hse06_ev": {"mean": 3.29, "standard_deviation": 0.24, "sites": 3}, "above_valence_edge_by_site_in_hse06_ev": [null, 0.91, 1.02, null, 0.97, null], "notes_on_hse06": ["At 3 of the 6 sites there is no value, as a carrier lay away from the defect, the orbital nearest the gap wasn't the defect's, the changed state wasn't found on it, or a calculation failed. The mean leaves such sites out."]}, {"from_charge": "0", "to_charge": "−1", "above_valence_edge_in_hse06_ev": {"mean": 3.64, "standard_deviation": 0.37, "sites": 6}, "below_conduction_edge_in_hse06_ev": {"mean": 0.57, "standard_deviation": 0.45, "sites": 6}, "above_valence_edge_by_site_in_hse06_ev": [3.4, 3.54, 4.33, 3.3, 3.73, 3.55], "notes_on_hse06": ["At 1 of the 6 sites it lies within the conduction band."]}, {"from_charge": "−1", "to_charge": "0", "above_valence_edge_in_hse06_ev": {"mean": 2.11, "standard_deviation": 0.29, "sites": 6}, "below_conduction_edge_in_hse06_ev": {"mean": 2.1, "standard_deviation": 0.35, "sites": 6}, "above_valence_edge_by_site_in_hse06_ev": [1.84, 2.16, 2.59, 1.96, 2.27, 1.84]}, {"from_charge": "−1", "to_charge": "−2", "above_valence_edge_in_hse06_ev": {"mean": 5.14, "sites": 1}, "below_conduction_edge_in_hse06_ev": {"mean": -0.7, "sites": 1}, "above_valence_edge_by_site_in_hse06_ev": [5.14, null, null, null, null, null], "notes_on_hse06": ["At 1 of the 6 sites it lies within the conduction band.", "At 5 of the 6 sites there is no value, as a carrier lay away from the defect, the orbital nearest the gap wasn't the defect's, the changed state wasn't found on it, or a calculation failed. The mean leaves such sites out."]}, {"from_charge": "−2", "to_charge": "−1", "above_valence_edge_in_hse06_ev": {"mean": 0.91, "sites": 1}, "below_conduction_edge_in_hse06_ev": {"mean": 3.19, "sites": 1}, "above_valence_edge_by_site_in_hse06_ev": [null, null, null, null, 0.91, null], "notes_on_hse06": ["At 5 of the 6 sites there is no value, as a carrier lay away from the defect, the orbital nearest the gap wasn't the defect's, the changed state wasn't found on it, or a calculation failed. The mean leaves such sites out."]}], "u_by_charge_in_hse06_ev": {"−1": {"mean": 0.28, "sites": 1}}, "states_in_hse06": [{"charge": "+1", "sites_by_where_its_carriers_lie": {"some trapped elsewhere in the film": 3, "on or beside the defect": 3}, "sites_where_it_is_the_lowest_of_the_charges_tried_somewhere_in_the_gap": 5, "sites_by_unpaired_electrons": {"1": 6}, "sites_by_element_with_most_spin": {"N": 6}, "the_guests_spin_and_bonds_are_of": "the 3 of these sites with no carrier elsewhere", "spin_on_the_added_Ti_where_the_state_has_unpaired_electrons": {"mean": -0.07, "standard_deviation": 0.05, "sites": 3}, "bonds_of_the_added_Ti": {"N": {"mean_number": 4.3, "mean_length_angstrom": 1.95}}, "formation_energy_in_r2scan_ev": {"mean": -0.92, "standard_deviation": 0.64, "sites": 6}}, {"charge": "0", "sites_where_it_is_the_lowest_of_the_charges_tried_somewhere_in_the_gap": 6, "sites_by_unpaired_electrons": {"0": 6}, "bonds_of_the_added_Ti": {"N": {"mean_number": 4.3, "mean_length_angstrom": 1.95}}, "formation_energy_in_r2scan_ev": {"mean": -1.13, "standard_deviation": 0.58, "sites": 6}}, {"charge": "−1", "sites_by_where_its_carriers_lie": {"on or beside the defect": 6}, "sites_where_it_is_the_lowest_of_the_charges_tried_somewhere_in_the_gap": 4, "sites_by_unpaired_electrons": {"1": 6}, "sites_by_element_with_most_spin": {"Ti": 6}, "spin_on_the_added_Ti_where_the_state_has_unpaired_electrons": {"mean": 0.83, "standard_deviation": 0.06, "sites": 6}, "bonds_of_the_added_Ti": {"N": {"mean_number": 4.3, "mean_length_angstrom": 2.02}}, "formation_energy_in_r2scan_ev": {"mean": 1.34, "standard_deviation": 0.54, "sites": 6}}, {"charge": "−2", "sites_by_where_its_carriers_lie": {"some trapped elsewhere in the film": 5, "on or beside the defect": 1}, "sites_where_it_is_the_lowest_of_the_charges_tried_somewhere_in_the_gap": 6, "sites_by_unpaired_electrons": {"2": 3, "0": 3}, "sites_by_element_with_most_spin": {"Ti": 3}, "the_guests_spin_and_bonds_are_of": "the 1 of these sites with no carrier elsewhere", "bonds_of_the_added_Ti": {"N": {"mean_number": 4.0, "mean_length_angstrom": 2.0}, "Si": {"mean_number": 1.0, "mean_length_angstrom": 2.58}}, "formation_energy_in_r2scan_ev": {"mean": 3.81, "standard_deviation": 0.56, "sites": 6}}], "film": {"cells": 6, "atoms_in_a_cell": {"N": 64, "Si": 48}, "atoms_of_all_its_cells_by_number_of_bonds_in_r2scan": {"N": {"2": 9, "3": 355, "4": 20}, "Si": {"4": 277, "5": 11}}, "density_in_r2scan_rvv10_g_per_cm3": 3.07, "static_dielectric_constant_in_r2scan": 8.51, "electronic_dielectric_constant_in_r2scan": 4.21, "gap_in_hse06_ev": 4.21, "gap_in_r2scan_ev": 3.29, "cells_found_to_trap_one_hole_stably_with_nothing_added_in_hse06": "6 of 6", "level_of_that_hole_above_valence_edge_in_hse06_ev": {"mean": 0.37, "standard_deviation": 0.08, "sites": 6}, "cells_found_to_trap_one_electron_stably_with_nothing_added_in_hse06": "6 of 6", "level_of_that_electron_above_valence_edge_in_hse06_ev": {"mean": 3.05, "standard_deviation": 0.23, "sites": 6}}, "run_times": ["a batch of r²SCAN relaxations in our DFT code, 89 runs (112 atoms): 10 to 555 s each on 16 vCPUs (AMD EPYC, Intel Xeon).", "a batch of HSE06 relaxations in our DFT code, 38 runs (112 atoms): 22 to 440 s each on 16 vCPUs (AMD EPYC).", "a batch of HSE06 single points in our DFT code, 6 runs (112 atoms): 87 to 172 s each on 16 vCPUs (AMD EPYC)."]}